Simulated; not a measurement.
{"formula": "Sr2Pd4Zn3Ge", "space_group": "P-4m2", "property": "relaxed structure and formation energy", "method": {"name": "r²SCAN", "program": "dft", "known_error": "On alloys and other crystals with few anions or none in our tests, it missed measured formation enthalpies by 0.05 eV per atom and volumes by 1.5% on average. Its competing phases and elements may have used any of our builds. Put on one zero, their energies agreed within 0.13 meV per atom in nine of ten, but about one magnetic run in fifty ended in another state."}, "notes": ["A learned potential took the relaxation's first steps, and DFT finished it. No distortion of lower symmetry was looked for, except any that an order of spins or orbitals brings, so the crystal may be unstable against one.", "The hull is built from a list of measured and predicted phases of these elements, in the same method. Most of those were relaxed by a learned potential and then loosely by DFT, which in a few left the potential's cell as it was.", "In our tests the cohesive energies of 22 transition metals missed by 0.4 eV per atom on average, and a compound carries its elements' errors in proportion.", "The states at the Fermi level are averaged over about 0.1 eV.", "A label such as Pd1 counts that element's sites, in the structure's order.", "Our list of phases has no other structure of this formula, so none was compared."], "structure": {"cell": {"a": 4.422, "c": 10.072}, "sites": [["Sr", "2g", 0, 0.5, 0.246], ["Pd", "1a", 0, 0, 0], ["Pd", "1b", 0.5, 0.5, 0], ["Pd", "2g", 0, 0.5, 0.6195], ["Zn", "1c", 0.5, 0.5, 0.5], ["Zn", "2g", 0, 0.5, 0.8722], ["Ge", "1d", 0, 0, 0.5]], "relaxed_in": "r²SCAN", "before_relaxation": {"source": "a calculated one from the Alexandria database", "space_group": "P-4m2", "cell": {"a": 4.517, "c": 9.99}, "sites": [["Sr", "2g", 0, 0.5, 0.2438], ["Pd", "1a", 0, 0, 0], ["Pd", "1b", 0.5, 0.5, 0], ["Pd", "2g", 0, 0.5, 0.6168], ["Zn", "1c", 0.5, 0.5, 0.5], ["Zn", "2g", 0, 0.5, 0.8741], ["Ge", "1d", 0, 0, 0.5]]}}, "values": {"formation_energy_eV_per_atom": -0.608, "energy_above_hull_meV_per_atom": 72, "cohesive_energy_eV_per_atom": 3.44, "band_gap_eV": 0.0, "states_at_fermi_level_per_eV_per_atom": 0.5, "unenhanced_sommerfeld_coefficient_mJ_per_K2_per_mol_of_atoms": 1.17, "density_g_per_cm3": 7.33, "volume_Å3_per_atom": 19.69, "magnetic_order": "none", "dimensions_of_bonding": 3, "is_polar": false, "nearest_neighbours_Å": {"Pd–Ge": 2.52, "Pd–Zn": 2.52, "Sr–Pd": 3.32}, "neighbours": {"Sr": "8 Pd (4 at 3.32 and 4 at 3.41 Å), 6 Zn (4 at 3.35 and 2 at 3.38 Å) and 2 Ge at 3.38 Å", "Pd1 and Pd2": "4 Zn at 2.56 Å, 4 Pd at 3.13 Å and 4 Sr at 3.32 Å [distorted cuboctahedron]", "Pd3": "3 Zn (2 at 2.52 and 1 at 2.55 Å), 2 Ge at 2.52 Å and 4 Sr at 3.41 Å", "Zn1": "4 Pd at 2.52 Å, 4 Ge at 3.13 Å and 4 Sr at 3.38 Å", "Zn2": "5 Pd (1 at 2.55 and 4 at 2.56 Å) and 4 Sr at 3.35 Å", "Ge": "4 Pd at 2.52 Å, 4 Zn at 3.13 Å and 4 Sr at 3.38 Å"}, "lowest_mixture_of_other_formulas": [{"formula": "SrPd3Zn2", "space_group": "P6/mmm", "share_of_atoms": 0.6, "formation_energy_eV_per_atom": -0.676, "structure_is_from": "Alexandria"}, {"formula": "SrPdGe", "space_group": "P2_1/c", "share_of_atoms": 0.15, "formation_energy_eV_per_atom": -0.797, "structure_is_from": "Alexandria"}, {"formula": "SrZnGe", "space_group": "P6_3/mmc", "share_of_atoms": 0.15, "formation_energy_eV_per_atom": -0.63, "structure_is_by_analogy": true}, {"formula": "PdZn", "space_group": "P4/mmm", "share_of_atoms": 0.1, "formation_energy_eV_per_atom": -0.596, "structure_is_from": "the Materials Project"}], "energy_above_that_mixture_meV_per_atom": 72}, "notes_on_the_results": {"notes": ["The formation energy is relative to fcc Sr (ferromagnetic in r²SCAN, unlike the real metal; the moments lower that metal by about 8 meV per Sr atom), fcc Pd (ferromagnetic in r²SCAN, unlike the real metal; the moments lower that metal by about 10 meV per Pd atom), hcp Zn and diamond Ge.", "No lower state came from starting with parallel or opposed spins."]}, "run_times": {"relaxation_and_ground_state": ["The learned potential PET-MAD, first guess at the structure, which DFT may not use (10 atoms): 11 s on 4 vCPUs (Intel Xeon).", "r²SCAN single point, 12 runs (10 atoms): from 10 s (75 k-points, spin-polarised) to 39 s (192 k-points, spin-polarised, light settings) on 4 vCPUs, summing to 4.3 min.", "r²SCAN single point, 2 runs (20 atoms, spin-polarised, light settings): 12 s (98 k-points) and 20 s (128 k-points) on 16 vCPUs (AMD EPYC).", "r²SCAN relaxation (10 atoms, 196 k-points, 6 steps): 13 s on 16 vCPUs (AMD EPYC).", "r²SCAN single point with band energies (10 atoms, 256 k-points, bands at 115 k-points): 14 s on 16 vCPUs (AMD EPYC).", "Together these used 34 vCPU-minutes."]}}